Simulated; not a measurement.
{"formula": "Sr(NO3)2", "space_group": "Pa-3", "property": "the electronic permittivity and Born charges in a chosen functional, on the same structure", "method": {"name": "the electrons' response, starting from the crystal as relaxed in r²SCAN", "program": "our DFT code", "settings": {"functional": "r2scan"}, "run_in": "r²SCAN", "as_run": ["Our DFT code calculated the response to a field by perturbation theory in r²SCAN, on the structure from r²SCAN."], "by_quantity": ["birefringence: r²SCAN, on the structure from r²SCAN, of the electrons alone, at long wavelengths; in size", "electronic permittivity: r²SCAN, on the structure from r²SCAN", "refractive index: r²SCAN, on the structure from r²SCAN, of the electrons alone, at long wavelengths"], "in_general": "Perturbation theory in the chosen functional, with no U, gives the electrons' response to a uniform field, with local fields and exchange and correlation. The structure and magnetic order stay the ground state's, so a difference between functionals is the electrons' alone. Against about 20 crystals' measurements, the mean permittivity in PBEsol was typically 10% high, in r²SCAN 4% high and in HSE06 2% off, more at narrow gaps. Our DFT code, or in a repeat VASP, gives the permittivity and the Born charges, and our own scripts impose the crystal's symmetry and the charges' sum rule, and take square roots for the indices."}, "notes": ["Our DFT code calculated the response to a field by perturbation theory in r²SCAN, on the structure from r²SCAN."], "values": {"electronic_permittivity_in_r²SCAN": 2.47, "refractive_index_in_r²SCAN": 1.572, "birefringence_in_r²SCAN": 0}, "structure": {"cell": {"a": 7.768}, "sites": [["Sr", "4a", 0, 0, 0], ["N", "8c", 0.3411, 0.3411, 0.3411], ["O", "24d", 0.0275, 0.7298, 0.7805]], "relaxed_in": "r²SCAN", "starting_structure": "a measured one from the Crystallography Open Database"}, "notes_on_the_results": {"notes": ["Electronic permittivity ε∞, with the ions held: 2.47. Well below the gap and above the vibrations, the mean gives a refractive index of 1.572.", "Born charges in e, as means over directions: Sr +2.48 (principal values +2.09, +2.68 and +2.68), N +1.94 (principal values +0.23, +2.80 and +2.80), O −1.06 (principal values −1.86, −0.98 and −0.34)."]}, "run_times": {"this_calculation": ["Our DFT code, r²SCAN single point (36 atoms, 3×3×3 k-mesh): 6 s on 4 vCPUs (AMD EPYC).", "Our DFT code, r²SCAN DFPT permittivity and Born charges with their ground state (36 atoms, 3×3×3 k-mesh): 45 s on 16 vCPUs (AMD EPYC).", "Together these used 12 vCPU-minutes."]}}